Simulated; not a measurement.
{"material": "amorphous Hf₈₅Ti₁₅ oxide", "nominal_atomic_percent": {"Hf": 28.33, "O": 66.67, "Ti": 5.0}, "how_its_cells_were_made": "The learned potential PET-MAD-S 1.6 cooled 6 melts of about 99 atoms (starting temperature 4100 to 4300 K) at 90 to 96 K/ps, with its pressure corrected to DFT's, to 45% of their starting temperature, and then to 300 K in a few ps. VASP, in r²SCAN+rVV10 without spin, then relaxed each glass's atoms and volume at 0 K. Springs kept the hot anions from pairing. So fast a quench leaves more disorder than a real glass has, and the composition may really crystallise or unmix.", "cells": 6, "density": {"method": "The volume that VASP's r²SCAN+rVV10 gave after the learned potential's quench.", "known_error": "It was 4% from the measured density (root mean square) in 45 oxide glasses and dense films.", "g_per_cm3": 8.78}, "thermal_conductivity": {"method": "Calculated by the harmonic theory of Allen and Feldman, in r²SCAN+rVV10 without spin, by our plane-wave PAW DFT code. That relaxed each cell's atoms again at its volume, to 0.003 eV/Å, and found its force constants by perturbation theory, at 500 eV and Γ. They were interpolated to 4×4×4 wavevectors, with the long-ranged forces of the Born charges. A mode's diffusivity sums its couplings to the others by the heat flux, and we gave that sum's delta function a Gaussian's standard deviation of 1.1 to 1.2 meV, which is four spacings of the lower half of the modes. The modes have Bose–Einstein statistics, and the structure is frozen at every temperature. Anharmonicity, the long free paths of sound waves, any electrons' heat and a film's interfaces are left out.", "known_error": "It usually reads low, and it failed its check on films. For about 55 bulk oxide glasses at room temperature, it gave a median 0.8 of the measured value, and 0.65 to 1.1 for eight in ten. About a quarter of those were measured as diffusivities, which we multiplied by our own heat capacities. For 19 oxide and nitride films the median was 0.8 too, but that range was 0.5 to 1.6, and it predicted the changes between one laboratory's films no better than assuming none. In–Zn and In–Ga–Zn oxides read 0.45 to 0.75, and no oxide of Hf or Zr could be checked. Other temperatures are nearly unchecked, and the cold values can be much lower still, as Si₃N₄'s was at 100 K.", "numerical_tests": "In tests on three to fourteen oxide cells each, other k-points, a higher cutoff or HSE06 moved the value at 300 K by under 2%. Twice the atoms moved Al₂O₃'s by 2%, and SiO₂'s by −1 ± 8%. VASP's force constants, with our own sum, agreed within 3% in two cells.", "at_300_k_w_per_m_k": 0.874, "its_standard_error_over_the_cells": 0.02, "by_cell_at_300_k_w_per_m_k": {"1": 0.831, "2": 0.814, "3": 0.91, "4": 0.891, "5": 0.903, "6": 0.893}, "thermal_diffusivity_at_300_k_mm2_per_s": 0.337, "by_temperature_w_per_m_k": {"100 K": 0.411, "150 K": 0.577, "200 K": 0.707, "250 K": 0.804, "300 K": 0.874, "400 K": 0.962, "500 K": 1.01, "600 K": 1.04}}, "minimum_thermal_conductivity": {"method": "Cahill and Pohl's formula, for comparison, with the speeds of sound from Voigt's averages of VASP's r²SCAN+rVV10 elastic constants. For those a learned potential proposed how the ions follow a strain.", "known_error": "For about 75 oxides and nitrides, the value at 300 K was a median 1.0 times the measured one, and 0.7 to 1.6 for eight in ten. Such cells' Young's moduli average about a fifth under the measured ones, so the speeds are probably a tenth low.", "longitudinal_and_transverse_speeds_km_per_s": [4.99, 2.58], "at_300_k_w_per_m_k": 0.96, "at_high_temperature_w_per_m_k": 1.1}, "thermodynamics": {"method": "Our harmonic sums over the same r²SCAN+rVV10 modes of our DFT code, at constant volume.", "known_error": "They weren't checked against measurements. They leave out anharmonicity, expansion, the glass transition and the configurational entropy.", "heat_capacity_j_per_g_k": {"100 K": 0.121, "150 K": 0.183, "200 K": 0.231, "250 K": 0.268, "300 K": 0.295, "400 K": 0.33, "500 K": 0.349, "600 K": 0.361}, "vibrational_entropy_at_300_k_j_per_k_and_mole_of_atoms": 19.8, "zero_point_energy_mev_per_atom": 68.9}, "vibrations": {"method": "Our sums over the same harmonic r²SCAN+rVV10 modes and Allen–Feldman diffusivities of our DFT code, with the cells pooled. A participation ratio is 1 where all atoms share a mode's energy equally.", "known_error": "They weren't checked against measurements. In four cells of various glasses, VASP's wavenumbers agreed within about 5 cm⁻¹ (root mean square). So small a cell describes the lowest band poorly, and overstates a localised mode's participation ratio.", "columns": ["per cent of the modes", "their mean diffusivity in mm²/s", "per cent of the conductivity at 300 K", "their mean participation ratio at Γ", "per cent of the infrared intensity at Γ, by the Born charges of every cell"], "by_wavenumber_per_cm": {"0 to 50": [1.7, 0.814, 5.5, 0.16, 0.1], "50 to 100": [7.6, 0.462, 13.8, 0.23, 0.8], "100 to 150": [10.0, 0.384, 14.6, 0.25, 1.3], "150 to 200": [8.7, 0.33, 10.7, 0.32, 3.1], "200 to 250": [7.7, 0.25, 6.9, 0.36, 6.3], "250 to 300": [7.3, 0.276, 6.9, 0.37, 11.8], "300 to 350": [7.1, 0.301, 6.9, 0.36, 12.3], "350 to 400": [6.8, 0.324, 6.7, 0.36, 13.7], "400 to 450": [7.0, 0.324, 6.4, 0.36, 12.3], "450 to 500": [7.1, 0.314, 5.8, 0.34, 10.4], "500 to 550": [6.6, 0.292, 4.6, 0.32, 8.6], "550 to 600": [5.6, 0.295, 3.6, 0.3, 6.6], "600 to 650": [4.4, 0.301, 2.6, 0.29, 4.3], "650 to 700": [3.1, 0.313, 1.7, 0.29, 2.1], "700 to 750": [3.5, 0.326, 1.8, 0.3, 2.6], "750 to 800": [3.1, 0.229, 1.0, 0.2, 1.5], "800 to 850": [1.9, 0.15, 0.3, 0.11, 1.2], "850 to 900": [0.6, 0.054, 0.0, 0.04, 0.6], "900 to 950": [0.2, 0.11, 0.0, 0.02, 0.6]}}, "dielectric_response": {"method": "Perturbation theory in r²SCAN+rVV10 by our DFT code, on a shifted 2×2×2 mesh, with the ions' part from the harmonic modes at Γ. One soft mode can dominate that part in a cell, so these are medians over every cell.", "known_error": "These weren't themselves checked against measurements. In 356 oxide cells both constants were a median 2% above those of a method in VASP, whose static constant erred by about 25% against measured oxides. That one was 1.6 to 1.8 times too high for five of nine films with much La or Zr, and only 0.4 to 0.6 of the four highest measured constants, those of Nb₂O₅, SrTa₂O₆, LaLuO₃ and a bismuth borate.", "electronic_dielectric_constant": 4.63, "static_dielectric_constant": 21.2, "mean_born_charges_e": {"Hf": 5.11, "O": -2.53, "Ti": 4.81}}, "run_times": ["r²SCAN+rVV10 relaxation, perturbation theory with a field and Allen–Feldman sums in our DFT code, 6 runs (99 atoms): 701 to 900 s each on 16 vCPUs (AMD EPYC)."]}